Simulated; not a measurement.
{"formula": "C14H15ClHg2I2N2OS", "space_group": "P-1", "property": "relaxed structure and formation energy", "method": {"name": "r²SCAN+rVV10", "program": "dft", "known_error": "On molecular and organic crystals with hydrogen in our tests, none with a Hubbard U, it put 14 formation energies 0.1 eV per atom below their measured enthalpies, and made volumes 5% too small, on average. Its competing phases and elements may have used any of our builds. Put on one zero, their energies agreed within 0.13 meV per atom in nine of ten, but about one magnetic run in fifty ended in another state."}, "notes": ["The values with spin–orbit coupling rest on a further run, with no atom moved. All the others leave it out.", "The hull is built from a list of measured and predicted phases of these elements, in the same method. Most of those were relaxed by a learned potential and then loosely by DFT, which in a few left the potential's cell as it was.", "The formation energy leaves out zero-point energy, which matters with so much hydrogen.", "The cohesive energy is relative to free atoms, and not to free molecules.", "An organic compound can lie far above the hull and still keep, since its bonds change only over high barriers.", "The groups are judged by their atoms' distances, and leave out bonds to metals.", "A label such as N1 counts that element's sites, in the structure's order.", "Our list of phases has no other structure of this formula, so none was compared.", "In a crystal of molecules, the gap in r²SCAN+rVV10 was typically 35 to 45% narrower than by G₀W₀ in our tests."], "structure": {"cell": {"a": 8.45, "b": 9.506, "c": 13.568, "alpha": 69.49, "beta": 77.42, "gamma": 76.37}, "sites": [["N", "2i", 0.0242, 0.1168, 0.1009], ["N", "2i", 0.2891, 0.1067, 0.1965], ["H", "2i", 0.0286, 0.7784, 0.2934], ["H", "2i", 0.1428, 0.7777, 1.004], ["H", "2i", 0.1318, 0.4775, 0.635], ["H", "2i", 0.1788, 0.3257, 0.5786], ["H", "2i", 0.2216, 0.2138, 0.7823], ["H", "2i", 0.239, 0.8949, 0.3004], ["H", "2i", 0.3099, 0.9847, 0.9318], ["H", "2i", 0.3217, 0.6404, 0.8006], ["H", "2i", 0.3296, 0.3507, 0.3848], ["H", "2i", 0.3434, 0.391, 0.6056], ["H", "2i", 0.3583, 0.0705, 0.5548], ["H", "2i", 0.4218, 0.5125, 0.3059], ["H", "2i", 0.4195, 0.8979, 0.3715], ["H", "2i", 0.4505, 0.3307, 0.1271], ["H", "2i", 0.4905, 0.3961, 0.4308], ["Hg", "2i", 0.1372, 0.8322, 0.6066], ["Hg", "2i", 0.194, 0.3069, 0.0311], ["C", "2i", 0.014, 0.1259, 0.7727], ["C", "2i", 0.0713, 0.996, 0.1838], ["C", "2i", 0.1091, 0.8781, 0.938], ["C", "2i", 0.1523, 0.1211, 0.8142], ["C", "2i", 0.2017, 0.9946, 0.8976], ["C", "2i", 0.2105, 0.9949, 0.2318], ["C", "2i", 0.221, 0.4237, 0.5818], ["C", "2i", 0.3234, 0.8537, 0.6722], ["C", "2i", 0.3858, 0.4416, 0.3869], ["C", "2i", 0.3775, 0.7418, 0.7623], ["C", "2i", 0.3984, 0.9827, 0.6253], ["C", "2i", 0.4187, 0.113, 0.243], ["C", "2i", 0.4746, 0.9995, 0.333], ["C", "2i", 0.4936, 0.2421, 0.1964], ["O", "2i", 0.3155, 0.6823, 0.4547], ["S", "2i", 0.2326, 0.5596, 0.4508], ["I", "2i", 0.0316, 0.4987, 0.1519], ["I", "2i", 0.4819, 0.2744, 0.8986], ["Cl", "2i", 0.0895, 0.1816, 0.4623]], "relaxed_in": "r²SCAN+rVV10", "before_relaxation": {"source": "a measured one from the Crystallography Open Database", "space_group": "P-1", "cell": {"a": 8.579, "b": 9.837, "c": 13.7, "alpha": 70.03, "beta": 76.78, "gamma": 79.36}, "sites": [["N", "2i", 0.0365, 0.1207, 0.1108], ["N", "2i", 0.298, 0.1073, 0.2044], ["H", "2i", 0.0327, 0.7943, 0.2698], ["H", "2i", 0.1221, 0.7912, 0.9793], ["H", "2i", 0.1595, 0.4685, 0.6291], ["H", "2i", 0.1825, 0.3469, 0.5755], ["H", "2i", 0.19, 0.1963, 0.7996], ["H", "2i", 0.2548, 0.9098, 0.2806], ["H", "2i", 0.2765, 0.9847, 0.9223], ["H", "2i", 0.324, 0.6607, 0.7766], ["H", "2i", 0.3248, 0.3711, 0.3904], ["H", "2i", 0.3335, 0.4016, 0.5902], ["H", "2i", 0.3505, 0.06, 0.5728], ["H", "2i", 0.3852, 0.5148, 0.3078], ["H", "2i", 0.4374, 0.9111, 0.3593], ["H", "2i", 0.4605, 0.3124, 0.1565], ["H", "2i", 0.4678, 0.4352, 0.4066], ["Hg", "2i", 0.1337, 0.8376, 0.6009], ["Hg", "2i", 0.2051, 0.312, 0.055], ["C", "2i", 0.0009, 0.1216, 0.7812], ["C", "2i", 0.0836, 0.9982, 0.1837], ["C", "2i", 0.0913, 0.8756, 0.9276], ["C", "2i", 0.1338, 0.1155, 0.822], ["C", "2i", 0.1844, 0.992, 0.895], ["C", "2i", 0.2212, 0.995, 0.2305], ["C", "2i", 0.226, 0.43, 0.5757], ["C", "2i", 0.3202, 0.8565, 0.6645], ["C", "2i", 0.368, 0.459, 0.3813], ["C", "2i", 0.3731, 0.7459, 0.7476], ["C", "2i", 0.3894, 0.9837, 0.6269], ["C", "2i", 0.4272, 0.1129, 0.2514], ["C", "2i", 0.4834, 0.998, 0.3326], ["C", "2i", 0.4978, 0.2369, 0.2117], ["O", "2i", 0.3165, 0.6748, 0.4603], ["S", "2i", 0.2291, 0.5623, 0.4533], ["I", "2i", 0.0346, 0.4956, 0.156], ["I", "2i", 0.4587, 0.2877, 0.906], ["Cl", "2i", 0.087, 0.177, 0.4659]]}}, "values": {"formation_energy_eV_per_atom": -0.102, "energy_above_hull_meV_per_atom": 244, "cohesive_energy_eV_per_atom": 4.42, "band_gap_eV": 2.19, "gap_is_direct": false, "least_direct_gap_eV": 2.24, "density_g_per_cm3": 3.22, "volume_Å3_per_atom": 12.91, "magnetic_order": "none", "formation_energy_with_spin_orbit_eV_per_atom": -0.101, "band_gap_with_spin_orbit_eV": 2.16, "least_direct_gap_with_spin_orbit_eV": 2.2, "covalent_groups_of_non_metals_per_formula_unit": {"C12H9N2": 1, "C2H6OS": 1}, "dimensions_of_bonding": 0, "is_polar": false, "nearest_neighbours_Å": {"H–C": 1.08, "N–C": 1.28, "C–C": 1.38, "O–S": 1.52, "Hg–C": 2.05, "Hg–Cl": 2.35, "N–Hg": 2.38, "Hg–I": 2.72}, "neighbours": {"N1 and N2": "2 C at 1.28 to 1.40 Å (119 to 123° apart) and 1 Hg at 2.38 to 2.53 Å", "H1, H2, H3, H4, H5, H6, H7, H8, H9, H10, H11, H12, H13, H14 and H15": "1 C at 1.08 to 1.09 Å", "Hg1": "1 C at 2.05 Å, 2 Cl at 2.35 and 3.19 Å and 1 O at 2.87 Å [HgCCl₂O, with angles of 82 to 176°; 2 more C at 2.99 to 3.02 Å]", "Hg2": "2 N at 2.38 and 2.53 Å and 3 I (1 at 2.72, 1 at 2.80 and 1 at 3.23 Å)", "C1, C4, C5, C10, C11, C13 and C14": "1 H at 1.08 to 1.09 Å and 2 C at 1.38 to 1.40 Å (C–C–C 119 to 121°)", "C2 and C12": "1 N at 1.35 to 1.40 Å and 2 C at 1.39 to 1.46 Å", "C3 and C6": "1 H at 1.09 Å, 1 N at 1.28 to 1.33 Å and 1 C at 1.39 to 1.46 Å (N–C–C 121 to 123°)", "C7 and C9": "3 H at 1.09 Å and 1 S at 1.79 Å", "C8": "2 C at 1.39 and 1.40 Å (119° apart) and 1 Hg at 2.05 Å", "O": "1 S at 1.52 Å and 1 Hg at 2.87 Å (S–O–Hg 113°)", "S": "1 O at 1.52 Å and 2 C at 1.79 Å", "I1": "2 Hg at 2.80 and 3.23 Å (90° apart)", "I2": "1 Hg at 2.72 Å", "Cl": "2 Hg at 2.35 and 3.19 Å (94° apart)"}, "lowest_mixture_of_other_formulas": [{"formula": "C", "share_of_atoms": 0.336}, {"formula": "CH4", "space_group": "I-43m", "share_of_atoms": 0.165, "formation_energy_eV_per_atom": -0.258, "structure_is_from": "the Materials Project"}, {"formula": "NH4Cl", "space_group": "P-43m", "share_of_atoms": 0.158, "formation_energy_eV_per_atom": -0.706, "structure_is_from": "the Materials Project"}, {"formula": "NH4I", "space_group": "P4/nmm", "share_of_atoms": 0.158, "formation_energy_eV_per_atom": -0.499, "structure_is_from": "the Materials Project"}, {"formula": "H2O", "space_group": "R-3", "share_of_atoms": 0.079, "formation_energy_eV_per_atom": -1.067, "structure_is_from": "the Materials Project"}, {"formula": "HgI", "space_group": "I4/mmm", "share_of_atoms": 0.053, "formation_energy_eV_per_atom": -0.295, "structure_is_from": "the Materials Project"}, {"formula": "HgS", "space_group": "P3_221", "share_of_atoms": 0.053, "formation_energy_eV_per_atom": -0.242, "structure_is_from": "the Materials Project"}], "energy_above_that_mixture_meV_per_atom": 244}, "measured": ["Measured at 295 K: a = 8.579 Å, b = 9.837 Å, c = 13.700 Å, α = 70.03°, β = 76.78° and γ = 79.36° (Acta Crystallographica E, 2013; COD 2238873). The relaxed volume is 6.6% smaller. In the measured cell, the relaxed fractional coordinates put the farthest atom 0.46 Å from its measured place. One Hg atom's 2 nearest I in the measured crystal lie at a mean of 2.66 Å, and in the relaxed one the same atoms lie at a mean of 2.76 Å. One C atom's 2 nearest C in the measured crystal lie at a mean of 1.37 Å, and in the relaxed one the same atoms lie at a mean of 1.40 Å. Either the calculation or the measurement may be at fault, since published coordinates are often much less sure than the cell."], "notes_on_the_results": {"notes": ["DFT reaches this structure both by itself and after a learned potential has taken the relaxation's first steps. No distortion of lower symmetry was looked for, except any that an order of spins or orbitals brings, so the crystal may be unstable against one.", "Its volume ends 7% smaller than in the measured structure from which it began. The calculation leaves out thermal and zero-point expansion.", "Through its 1 O and 2 Cl, Hg1 shares an edge with 1 Hg. Through its 2 N and 3 I, Hg2 shares an edge with 1 Hg. That count leaves out C and S.", "The strongest bonds, judged by their lengths, form separate Hg₄C₂₄N₄H₁₈I₄Cl₂ and C₂H₆OS groups, and the shortest contact between those is H–O at 2.25 Å. Between atoms other than H it is Hg–O at 2.87 Å.", "The formation energy is relative to N₂ molecules, H₂ molecules, solid Hg, graphite, O₂ molecules, orthorhombic S₈, solid I₂ and Cl₂ molecules.", "No moments survive from a start with parallel spins.", "The band gap is indirect, from the zone-boundary point k = (0, 0.5, 0) to a point near k = (0.4, 0.4, 0.73). The least direct gap lies at a point near k = (0.06, 0.35, −0.07). Here k is in the reciprocal axes of the conventional cell."]}, "run_times": {"relaxation_and_ground_state": ["The learned potential PET-MAD, first guess at the structure, which DFT may not use (76 atoms): 61 s on 4 vCPUs (AMD EPYC).", "r²SCAN+rVV10 single point, 3 runs (76 atoms): from 21 s (8 k-points) to 46 s (12 k-points, spin-polarised) on 16 vCPUs (Intel Xeon), summing to 94 s.", "r²SCAN+rVV10 relaxation, 5 runs (76 atoms): from 16 s (8 k-points, 2 steps) to 1.8 min (8 k-points, 13 steps) on 16 vCPUs (Intel Xeon), summing to 4.4 min.", "r²SCAN+rVV10 single point with band energies, 3 runs (76 atoms, 12 k-points): from 26 s (bands at 15 k-points) to 1.7 min (bands at 77 k-points) on 16 vCPUs (Intel Xeon), summing to 3.3 min.", "r²SCAN+rVV10+SOC single point with band energies (76 atoms, 8 k-points, bands at 15 k-points): 72 s on 16 vCPUs (Intel Xeon).", "Together these used 2.9 vCPU-hours."]}}